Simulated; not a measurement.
{"formula": "BaCu6P4", "space_group": "I4/mmm", "property": "Bader charges", "method": {"name": "r²SCAN, with Bader's analysis of the density", "program": "our DFT code", "known_error": "In our tests on over 100 crystals, our DFT code's and VASP's mean charges of an element differed by 0.01 e in the median, and by about 0.3 e at most, in perchlorates, where our DFT code's match a calculation with all the electrons."}, "notes": ["Sites are numbered by element in the order of the structure's list, and are given only where an element's atoms differ by 0.05 e or more.", "A Bader charge is not an oxidation state: in a salt it's usually smaller, and in an alloy it also counts how the atoms share the space.", "Our own script averages the atoms' charges, and gives any maximum of the density on a bond between two like atoms of a non-metal or metalloid to those atoms.", "Electrons between the atoms, as in an electride, count as an atom's unless the density has a maximum there."], "structure": {"cell": {"a": 3.894, "c": 23.444}, "sites": [["Ba", "2a", 0, 0, 0], ["Cu", "4d", 0, 0.5, 0.25], ["Cu", "8g", 0, 0.5, 0.1335], ["P", "4e", 0, 0, 0.1934], ["P", "4e", 0, 0, 0.419]], "relaxed_in": "r²SCAN", "starting_structure": "a calculated one from the Alexandria database"}, "values": {"mean_charges_e": {"Ba": 1.35, "Cu": 0.31, "P": -0.81}, "charges_of_unlike_sites_e": {"P1": -0.65, "P2": -0.96}, "mean_basin_volumes_Å3": {"Ba": 25.2, "Cu": 12.3, "P": 19.7}}, "ground_state": {"method": "r²SCAN", "program": "our DFT code", "energy_above_hull_meV_per_atom": 42, "magnetic_order": "none"}, "run_times": {"this_property": ["Our DFT code, r²SCAN single point with Bader charges (11 atoms, 675 k-points): 35 s on 4 vCPUs (AMD EPYC)."]}}